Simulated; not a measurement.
{"formula": "Cs2CaPu3O12", "space_group": "P-1", "property": "relaxed structure and formation energy", "method": {"name": "r²SCAN+U (U = 1 eV on Pu)", "program": "dft", "known_error": "On 18 oxides and halides of Np and Pu in our tests, each left out of the fit of its elements' energies, it missed measured formation enthalpies by 0.04 eV per atom on average, but, partly against estimated enthalpies, it put some halides 0.05 to 0.27 too low."}, "notes": ["A learned potential took the relaxation's first steps, and DFT finished it. No distortion of lower symmetry was looked for, except any that an order of spins or orbitals brings, so the crystal may be unstable against one.", "The values with spin–orbit coupling rest on a further run, with no atom moved and the spins started along c. All the others leave it out.", "The hull is built from a list of measured and predicted phases of these elements, in the same method. Most of those were relaxed by a learned potential and then loosely by DFT, which in a few left the potential's cell as it was.", "The energies of the metals with a U, and of O₂, F₂ and Cl₂, each have a shift that is fitted to measured formation enthalpies.", "The density takes Pu's mass number as 244.", "A label such as Pu1 counts that element's sites, in the structure's order.", "The formation energy is relative to bcc Cs, fcc Ca, Pu's fitted energy and O₂'s fitted energy.", "The moments on plutonium are the spins alone, without the orbital moment, which opposes the spin and is usually as large or larger. The real moments on plutonium, and their order, may be quite different, or they may vanish.", "Plutonium has no stable isotope, so this crystal is radioactive.", "The formation energy isn't corrected for spin–orbit coupling.", "In our tests on NpO₂ and PuO₂, the gap in r²SCAN+U was 0.9 to 1.4 eV too narrow (against the measured gaps in McCleskey et al., J. Appl. Phys. 113, 013515, 2013).", "With spin–orbit coupling a gap in r²SCAN+U is usually too narrow, so it needn't be nearer the real one than the gap without.", "r²SCAN+U can choose the wrong magnetic order, or give one to a crystal that really has none.", "With a U, an order of the f orbitals can distort a crystal far more than it really does."], "caution": "Some of these results are doubtful; see the notes after them.", "values": {"formation_energy_eV_per_atom": -2.529, "energy_above_hull_meV_per_atom": 38, "band_gap_eV": 1.32, "gap_is_direct": false, "least_direct_gap_eV": 1.33, "density_g_per_cm3": 6.04, "volume_Å3_per_atom": 18.78, "magnetic_order": "ferrimagnetic", "kind_of_order_is_decided_in_this_method": false, "net_moment_μB_per_formula_unit": 2.0, "band_gap_with_spin_orbit_eV": 1.07, "dimensions_of_bonding": 3, "is_polar": false, "nearest_neighbours_Å": {"Pu–O": 1.84, "Ca–O": 2.31, "Cs–O": 3.32}, "neighbours": {"Cs": "10 O at 3.32 to 3.83 Å [6 more O at 3.99 to 4.05 Å]", "Ca": "6 O (2 at 2.31 and 4 at 2.32 Å) [CaO₆ octahedron, angles 83 to 97°]", "Pu1": "6 O (2 at 1.85, 2 at 1.93 and 2 at 2.22 Å) [PuO₆ octahedron, uneven bonds]", "Pu2": "6 O (2 at 1.84, 2 at 2.07 and 2 at 2.31 Å, the nearest two 180° apart) [PuO₆ octahedron, uneven bonds, angles 87 to 93°]", "Pu3": "6 O (2 at 1.86, 2 at 1.99 and 2 at 2.15 Å) [PuO₆ octahedron, uneven bonds]", "O1": "2 Pu at 1.93 and 2.31 Å (139° apart) and 2 Cs at 3.49 and 3.73 Å", "O2 and O6": "1 Pu at 1.84 to 1.86 Å, 1 Ca at 2.31 to 2.32 Å and 1 Cs at 3.32 to 3.43 Å", "O3": "1 Pu at 1.85 Å, 1 Ca at 2.32 Å and 2 Cs at 3.42 and 3.79 Å", "O4 and O5": "2 Pu at 1.99 to 2.22 Å (142 to 145° apart) and 2 Cs (1 at 3.38 to 3.40 and 1 at 3.80 to 3.83 Å)"}, "shortest_distances_of_other_pairs_Å": {"Ca–Pu": 3.81, "Pu–Pu": 3.98}, "lowest_mixture_of_other_formulas": [{"formula": "CaPu3O8", "space_group": "P2/m", "share_of_atoms": 0.667, "formation_energy_eV_per_atom": -3.322, "structure_is_by_analogy": true}, {"formula": "CsO2", "space_group": "C2/c", "share_of_atoms": 0.333, "formation_energy_eV_per_atom": -1.056, "structure_is_from": "our own calculations"}], "energy_above_that_mixture_meV_per_atom": 38}, "structure": {"cell": {"a": 7.627, "b": 7.641, "c": 7.679, "alpha": 62.6, "beta": 63.52, "gamma": 63.11}, "sites": [["Cs", "2i", 0.3956, 0.3703, 0.3762], ["Ca", "1a", 0, 0, 0], ["Pu", "1b", 0, 0, 0.5], ["Pu", "1c", 0, 0.5, 0], ["Pu", "1d", 0.5, 0, 0], ["O", "2i", 0.0701, 0.7092, 0.6603], ["O", "2i", 0.0726, 0.6483, 0.0755], ["O", "2i", 0.0891, 0.0555, 0.6525], ["O", "2i", 0.3049, 0.3164, 0.925], ["O", "2i", 0.3207, 0.9319, 0.2907], ["O", "2i", 0.3502, 0.9236, 0.9262]], "relaxed_in": "r²SCAN+U (U = 1 eV on Pu)", "before_relaxation": {"source": "a calculated one from the Alexandria database", "space_group": "R-3m", "cell": {"a": 8.007, "c": 18.657}, "sites": [["Cs", "6c", 0, 0, 0.3811], ["Ca", "3a", 0, 0, 0], ["Pu", "9d", 0.5, 0, 0.5], ["O", "18h", 0.1272, 0.8728, 0.181], ["O", "18h", 0.143, 0.857, 0.9326]]}}, "notes_on_the_results": {"notes": ["The crystal's relaxation began in space group R-3m with 18 atoms in the primitive cell, and didn't keep that symmetry.", "Through its 6 O, Ca shares corners with 6 Pu. Through its 6 O, each Pu shares corners with 2 Ca and 4 Pu (Pu–O–Pu 139 to 145°). That count leaves out Cs.", "No other structure of this formula was found to lie lower.", "The magnetic order is undecided, since the lowest states are too close to rank with confidence.", "Occupations of the f shells' natural orbitals, out of 1 for each spin, with U = 1 eV on Pu: Pu2, majority 0.99, 0.97, 0.62, 0.38, 0.27, 0.19, 0.17 and minority 0.49, 0.27, 0.20, 0.14 × 2, 0.08, 0.00; Pu3, majority 0.99, 0.61, 0.49, 0.40, 0.26, 0.23, 0.21 and minority 0.51, 0.34, 0.25, 0.22, 0.20, 0.18, 0.00; Pu1, majority 0.99, 0.60, 0.54, 0.31, 0.25, 0.23, 0.20 and minority 0.52, 0.41, 0.24, 0.22, 0.21 × 2, 0.00. These 5f orbitals are found without spin–orbit coupling, which would mix them, so the real states are combinations of them.", "The electrons with a U may settle in several states, and this is the lowest that a search found in this cell. The orbitals with a U have less symmetry than the starting structure, and the atoms were free to follow.", "The band gap is indirect, from a point near k = (0.17, 0.17, 0) to the zone-boundary point k = (0.5, 0.5, 0.5). Both edges of the gap belong to the majority spin. The least direct gap within one spin lies at the zone-boundary point k = (0.5, 0.5, 0.5). Here k is in the reciprocal axes of the conventional cell."]}, "run_times": {"relaxation_and_ground_state": ["The learned potential PET-OMat, first guess at the structure, which DFT may not use (18 atoms): 12 s on 4 vCPUs (AMD EPYC).", "r²SCAN+U single point, 14 runs (18 atoms): from 32 s to 11 min (both of those: 3×3×3 k-mesh, spin-polarised) on 4 vCPUs, summing to 44 min.", "r²SCAN+U single point, 28 runs: from 10 s (18 atoms, 3×3×3 k-mesh, spin-polarised, light settings) to 2.7 min (18 atoms, 3×3×3 k-mesh, spin-polarised) on 16 vCPUs, summing to 19 min.", "r²SCAN+U search for the lowest filling of the orbitals, 3 runs (18 atoms, spin-polarised, light settings): from 33 s to 3.7 min (both of those: 12 k-points) on 4 vCPUs (Intel Xeon), summing to 5.7 min.", "r²SCAN+U relaxation, 5 runs (18 atoms, spin-polarised): from 2.5 min (144 k-points, 2 steps) to 25 min (4×4×4 k-mesh, 23 steps) on 16 vCPUs, summing to 53 min.", "r²SCAN+U single point with band energies, 3 runs (18 atoms, spin-polarised): from 17 s (3×3×3 k-mesh, bands at 19 k-points) to 87 s (144 k-points, bands at 37 k-points) on 16 vCPUs, summing to 2.8 min.", "r²SCAN+U+SOC single point with band energies, 2 runs (18 atoms, 3×3×3 k-mesh): 3.4 min (bands at 19 k-points) and 11 min (with a search for the band edges over many further k-points) on 16 vCPUs.", "Together these used 27 vCPU-hours."]}}